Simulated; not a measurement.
{"formula": "BaGe2", "space_group": "Pnma", "property": "point defect", "of": {"defect": "Sb on Ge's site", "site": ["Ge", "4c", 0.422, 0.25, 0.5908]}, "method": {"name": "r²SCAN supercell at one k-point, searched from several starting structures in PBEsol, corrected for its size, and set against HSE06's band edges", "program": "VASP 6.6.1, with our DFT code for the band edges and the permittivity, and pydefect 0.10.1 for the correction", "known_error": "Twenty donors' levels were 0.15 eV from measured ones on average, but the seven deeper than 0.1 eV were 0.4 off and the worst 1.4; formation energies were 0.5 eV off for Schottky and Frenkel pairs, nearly all in halides, and a like calculation of neutral oxygen vacancies was 0.8 eV off."}, "notes": ["Charges from +1 to −1 were calculated, in a supercell of 48 atoms whose images lie 11.5 Å apart. There, at one mean-value k-point, away from Γ, VASP relaxed twelve defect structures with PBEsol, and then, with r²SCAN, the best at each charge that the defect held. A relaxation stops, often at its first step in the second functional, once it is predicted to gain under 4 meV more in the first or 8 meV in the second, and that gain is counted. One that runs out of steps may have up to 50 meV left. The size correction (after Kumagai and Oba) uses a static permittivity of 18.2 to 19.6 by axis. Of three sites it is on the one that is lowest at a charge of +1, by 0.01 and 0.12 eV in PBEsol. Its other charges were started only there, and on another site its levels may differ."], "caution": "Some of these results are doubtful; see the notes after them.", "structure": {"cell": {"a": 9.181, "b": 6.844, "c": 11.704}, "sites": [["Ba", "4c", 0.0137, 0.25, 0.1918], ["Ba", "4c", 0.3457, 0.25, 0.9057], ["Ge", "4c", 0.1955, 0.25, 0.4608], ["Ge", "4c", 0.422, 0.25, 0.5908], ["Ge", "8d", 0.1933, 0.0647, 0.6482]], "relaxed_in": "r²SCAN", "starting_structure": "a calculated one from the Materials Project"}, "values": {"host_band_gap_eV": 0.99, "stable_charges": [1, 0], "transition_levels": [{"charges": "+1/0", "above_valence_band_eV": 0.93, "below_conduction_band_eV": 0.06, "kind": "probably a shallow donor"}], "formation_energy_with_fermi_level_at_valence_band_top_eV": {"+1": 0.01, "0": 0.94}, "formation_energy_with_fermi_level_in_mid_gap_eV": 0.5, "growth_for_these_energies": {"favours_the_defect": "most", "chemical_potentials_from_elements_at_0_K_eV": {"Sb": -0.59, "Ge": 0.0}, "in_equilibrium_with": ["elemental Ge", "solid Ba₅Sb₄ from the Materials Project"]}, "unpaired_electrons": {"+1": 0, "0": 1}}, "ground_state": {"method": "r²SCAN", "program": "our DFT code", "energy_above_hull_meV_per_atom": 0, "magnetic_order": "none"}, "notes_on_the_results": {"notes": ["Aligned by the mean electrostatic potential, HSE06's valence-band top lies 0.11 eV below r²SCAN's, and its conduction-band bottom 0.08 eV above r²SCAN's, whose gap is 0.80 eV with the supercell's settings. Unless it is said below, a deep level stays put while those edges move, so its depth changes by that edge's shift.", "At a charge of 0 the electron has a wide orbital made of the band's own states, so that electron's energy is counted from the conduction-band bottom, and moves with it from r²SCAN to HSE06.", "At a charge of +1, it has 3 Ge at 2.69 to 2.74 Å, where Ge had 3 Ge at 2.54 to 2.58 Å. At a charge of 0, with one unpaired electron and 39% of the atoms' spin on one Ge, two Ba and one Sb, it has 3 Ge at 2.72 to 2.76 Å, where Ge had 3 Ge at 2.54 to 2.58 Å.", "At a charge of −1 the extra electrons spread widely from each of the search's usual starting structures that settled in PBEsol, whose conduction band lies too low. So four distorted starting structures were relaxed again at a k-point where that band lies 0.11 eV higher. None gave a settled structure with those electrons localised in the gap. A DX centre isn't ruled out.", "With the Fermi level at the valence-band top, the formation energy is 2.08 eV at a charge of −1. By these runs that charge is never stable, and in a larger cell the defect may not keep it.", "The level (+1/0) is probably shallow, since nearly all of its depth is the correction for the cell's size. Only the nearest neighbours are listed, so longer bonds may be left out.", "The remaining notes are on the crystal's structure and ground state.", "At its size, the gap in r²SCAN is typically 20 to 40% too narrow, by our tests, and can be under half the real one."]}, "run_times": {"this_property": ["Our DFT code, r²SCAN single point (24 atoms, 18 k-points): 90 s on 4 vCPUs (AMD EPYC 7R43).", "Our DFT code, HSE06 single point with band energies (24 atoms, 18 k-points, bands at 3 k-points): 4.5 min on 32 vCPUs (AMD EPYC).", "Our DFT code, r²SCAN single point with band energies (24 atoms, 32 k-points, bands at 4 k-points): 45 s on 4 vCPUs (Intel Xeon 6975P-C).", "Our DFT code, r²SCAN DFPT Γ-point phonons, permittivity and Born charges with their ground state (24 atoms, 36 k-points, further k-points of its own for the field's response): 10 min on 16 vCPUs (AMD EPYC).", "pydefect, finite-size charge corrections, 12 runs: 2 to 3 s each on 4 vCPUs (AMD EPYC), summing to 27 s.", "Its runs, timed or not, include those on the perfect crystal, and any on an element, but not those behind its hull of competing phases."]}}